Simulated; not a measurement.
{"formula": "AgCrF7", "space_group": "Pnma", "property": "electric field gradients and quadrupole couplings", "method": {"name": "r²SCAN", "program": "dft", "known_error": "In our tests on 74 crystals, none a known magnet or with a U, 83 quadrupole couplings lay typically 10% from the measured ones, but small ones can be far off, and in four salts with nearly degenerate d orbitals Fe's Mössbauer splittings were mostly 1.6 to 3 times too large."}, "notes": ["The gradients are for atoms at rest. Vzz is the tensor's principal value of largest size. A coupling is the size of eQVzz/h, for the isotope's tabulated quadrupole moment Q (Stone, IAEA, INDC(NDS)-0833, 2021). A site's number counts its element's sites in the structure's order.", "The gradients are those of the magnetic state, whose order, uneven filling of the orbitals or slight distortion can give a site a gradient or an asymmetry that the structure's symmetry forbids. Where it makes a site's atoms differ, the largest is given. An NQR line leaves out the hyperfine field of that order, which would split it.", "The remaining notes are on the crystal's structure and ground state.", "r²SCAN can choose the wrong magnetic order, or give one to a crystal that really has none."], "caution": "The crystal's structure or ground state is in some doubt; see the notes after the results.", "values": {"sites": {"Ag": {"Vzz_1e21_V_per_m2": 17.5, "asymmetry": 0.05}, "Cr": {"Vzz_1e21_V_per_m2": 8.27, "asymmetry": 0.09, "Vzz_axis": "towards a neighbouring F", "isotope": "53Cr", "quadrupole_coupling_size_MHz": 30.0, "highest_NQR_line_MHz": 15.0}, "F1": {"Vzz_1e21_V_per_m2": 6.23, "asymmetry": 0.09}, "F2": {"Vzz_1e21_V_per_m2": 21.7, "asymmetry": 0.22}, "F3": {"Vzz_1e21_V_per_m2": 8.47, "asymmetry": 0.13}, "F4": {"Vzz_1e21_V_per_m2": 12.4, "asymmetry": 0.32}, "F5": {"Vzz_1e21_V_per_m2": 9.7, "asymmetry": 0.25}}}, "structure": {"cell": {"a": 7.7, "b": 6.898, "c": 9.876}, "sites": [["Ag", "4c", 0.1489, 0.25, 0.2419], ["Cr", "4c", 0.3062, 0.25, 0.5624], ["F", "4c", 0.1066, 0.25, 0.6357], ["F", "4c", 0.4019, 0.25, 0.1865], ["F", "4c", 0.5144, 0.25, 0.4898], ["F", "8d", 0.1199, 0.5667, 0.1784], ["F", "8d", 0.2418, 0.0711, 0.4425]], "relaxed_in": "r²SCAN", "starting_structure": "a guess, made by putting other elements into another crystal's structure, and relaxing or resizing it with learned potentials"}, "ground_state": {"method": "r²SCAN", "program": "dft", "energy_above_hull_meV_per_atom": 10, "magnetic_order": "antiferromagnetic"}, "notes_on_the_results": {"notes": ["Among the atoms of Cr, Vzz lies along 2 different directions.", "By Löwdin's projections, Cr's d orbitals hold 3.95 electrons, and dxy + dx²−y² − (dxz + dyz)/2 − dz² is +0.46, with z along the axis of Vzz. These counts move charge from anions to cations, so they compare only between sites with like neighbours, and to about 0.03 electron. A positive imbalance makes Vzz more positive, but uneven p orbitals, which aren't counted, often outweigh it.", "The remaining notes are on the crystal's structure and ground state.", "Without a U, the gap in r²SCAN of a compound with moments on an open d shell can be several times too narrow."]}, "run_times": {"this_property": ["r²SCAN single point with electric field gradients (36 atoms, 72 k-points, spin-polarised): 1.8 min on 16 vCPUs (AMD EPYC).", "r²SCAN single point (36 atoms, 72 k-points, spin-polarised): 2.4 min on 16 vCPUs (AMD EPYC).", "Together these used 67 vCPU-minutes."]}}